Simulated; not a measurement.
{"formula": "MgAg5", "space_group": "Amm2", "property": "plasma frequency and Fermi velocity", "method": {"name": "r²SCAN", "program": "The DFT code and BoltzTraP2 26.3.1", "known_error": "In our tests on 28 metals, its plasma frequencies missed the measured ones by 13% in the median and were mostly too high, most of all in the magnets Fe and FeSn, at 1.7 and 2.6 times the measured."}, "notes": ["BoltzTraP2 interpolated the bands from 351 irreducible k-points. The sums over the Fermi surface are at 300 K, without spin–orbit coupling. The plasma frequency is Drude's, unscreened. All electrons are taken to have one mean free path λ, which isn't calculated. Correlations that make electrons heavier are left out."], "caution": "The crystal's structure or ground state is in some doubt; see the notes after the results.", "values": {"plasma_frequency_eV": 7.59, "rms_fermi_velocity_1e5_m_per_s": 11.8, "resistivity_times_mean_free_path_1e-16_ohm_m2": 10.7, "lowest_plasma_frequency_eV": 7.28, "highest_plasma_frequency_eV": 8.11, "resistivity_times_mean_free_path_along_best_axis_1e-16_ohm_m2": 9.96, "resistivity_times_mean_free_path_along_worst_axis_1e-16_ohm_m2": 11.6}, "structure": {"cell": {"a": 4.712, "b": 2.985, "c": 14.919}, "sites": [["Mg", "2a", 0, 0, 0], ["Ag", "2a", 0, 0, 0.3336], ["Ag", "2a", 0, 0, 0.6661], ["Ag", "2b", 0.5, 0, 0.2181], ["Ag", "2b", 0.5, 0, 0.5522], ["Ag", "2b", 0.5, 0, 0.8852]], "relaxed_in": "r²SCAN", "starting_structure": "a calculated one from the Alexandria database"}, "ground_state": {"method": "r²SCAN", "program": "dft", "energy_above_hull_meV_per_atom": 28, "magnetic_order": "none"}, "notes_on_the_results": {"notes": ["The plasma frequency is 8.11 eV along a, 7.34 along c and 7.28 along b, with a root mean square of 7.59. On their own k-mesh, these sums have 0.28 states per eV and atom at the Fermi level.", "The resistivity times λ is 9.96 × 10⁻¹⁶ Ω m² along a, 10.8 along b and 11.6 along c, with a harmonic mean of 10.7.", "The remaining notes are on the crystal's structure and ground state.", "Another structure of this formula, one from the Materials Project in space group P-62m, lies 21 meV per atom below the crystal."]}, "run_times": {"this_property": ["r²SCAN single point with band energies (6 atoms, 400 k-points, bands at 156 k-points): 45 s on 4 vCPUs (Intel Xeon).", "r²SCAN single point with band energies, 2 runs (6 atoms, 400 k-points): 7 s (bands at 351 k-points) and 19 s (bands at 320 k-points) on 16 vCPUs.", "BoltzTraP2, band interpolation and Boltzmann transport, 2 runs (6 atoms): 13 s (5 bands, 156 irreducible k-points) and 19 s (6 bands, 351 irreducible k-points) on 4 vCPUs (AMD EPYC).", "Together these used 12 vCPU-minutes."]}}